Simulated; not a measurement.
{"formula": "YSeF", "space_group": "P-6m2", "property": "effective masses", "method": {"name": "r²SCAN without spin–orbit coupling or phonons, as the bare bands' conductivity masses, averaged over each edge's carriers at 300 K", "program": "The DFT code and BoltzTraP2 26.3.1", "known_error": "In our tests against HSE06 with spin–orbit coupling, r²SCAN's mean masses were 8% off for the electrons of 12 semiconductors and 13% off for the holes of nine, which were mostly too light."}, "notes": ["A carrier's mass is the harmonic mean over directions.", "The distance to the next band is the least at one k-point, among the states within 0.1 eV of the edge.", "Spin–orbit coupling splits a degenerate valence top, and can make the holes' density-of-states mass lighter.", "The remaining notes are on the crystal's structure and ground state.", "The gap in r²SCAN is typically 20 to 30% too narrow, by our tests."], "caution": "The crystal's structure or ground state is in some doubt; see the notes after the results.", "structure": {"cell": {"a": 3.974, "c": 4.008}, "sites": [["Y", "1a", 0, 0, 0], ["Se", "1d", "1/3", "2/3", 0.5], ["F", "1e", "2/3", "1/3", 0]], "relaxed_in": "r²SCAN", "starting_structure": "a calculated one from the Alexandria database"}, "values": {"electron_mass_mₑ": 0.35, "electron_masses_by_direction_mₑ": {"in the ab plane": 0.34, "along c": 0.36}, "electron_density_of_states_mass_mₑ": 0.34, "effective_density_of_conduction_states_at_300_K_per_cm3": 4.9e+18, "conduction_bottom_at": "Γ", "distance_to_the_next_conduction_band_eV": 2.48, "hole_mass_mₑ": 1.4, "hole_masses_by_direction_mₑ": {"in the ab plane": 1.2, "along c": 2.0}, "hole_density_of_states_mass_mₑ": 2.3, "effective_density_of_valence_states_at_300_K_per_cm3": 8.6e+19, "valence_top_at": "Γ", "distance_to_the_next_valence_band_eV": 0.0}, "ground_state": {"method": "r²SCAN", "program": "dft", "energy_above_hull_meV_per_atom": 25, "magnetic_order": "none"}, "notes_on_the_results": {"notes": ["Two bands meet at the valence top, to within 5 meV.", "The remaining notes are on the crystal's structure and ground state.", "Another structure of this formula, one from the Materials Project in space group P2_1/m, lies 12 meV per atom below the crystal."]}, "run_times": {"this_property": ["r²SCAN single point with band energies, 6 runs (3 atoms, 6×6×6 k-mesh): from 5 s (bands at 98 k-points) to 10 s (bands at 320 k-points) on 4 vCPUs (Intel Xeon), summing to 45 s.", "BoltzTraP2, band interpolation and Boltzmann transport (3 atoms, 4 bands, 314 irreducible k-points): 48 s on 4 vCPUs (AMD EPYC).", "Together these used 6.2 vCPU-minutes."]}}